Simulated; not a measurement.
{"formula": "LiGaSe2", "space_group": "Pna2_1", "property": "relaxed structure and ground state", "method": {"name": "revPBE", "program": "dft", "in_general": "The crystal is relaxed with density functional theory in a plane-wave PAW code, using revPBE, a GGA functional, with spin. DFT starts from a learned potential's guess (PET-MAD or PET-OMat) where that lies near the starting structure, and from the starting structure too where the guess goes far. A few collinear magnetic orders are tried wherever a moment survives, and the relaxation keeps the starting symmetry unless such an order lowers it. All this is at 0 K, for perfectly ordered crystals, without zero-point energy, spin–orbit coupling, a Hubbard U or long-range dispersion forces."}, "structure": {"cell": {"a": 7.031, "b": 8.452, "c": 6.729}, "sites": [["Li", "4a", 0.0896, 0.1222, 0], ["Ga", "4a", 0.0724, 0.6261, 0.0026], ["Se", "4a", 0.0652, 0.6181, 0.3694], ["Se", "4a", 0.0944, 0.1348, 0.3879]], "relaxed_in": "revPBE", "starting_structure": "a measured one from the Crystallography Open Database", "before_relaxation": {"space_group": "Pna2_1", "cell": {"a": 6.832, "b": 8.237, "c": 6.535}, "sites": [["Li", "4a", 0.09, 0.122, 0], ["Ga", "4a", 0.073, 0.6259, 0.0049], ["Se", "4a", 0.0661, 0.6186, 0.3727], ["Se", "4a", 0.0936, 0.1348, 0.3884]]}}, "values": {"volume_Å3_per_atom": 24.99, "density_g_per_cm3": 3.9, "formation_energy_eV_per_atom": -0.89, "band_gap_eV": 2.06, "least_direct_gap_eV": 2.06, "magnetic_order": "none"}, "measured": ["Measured at an unlisted temperature: a = 6.832 Å, b = 8.237 Å and c = 6.535 Å (Isaenko et al., Crystal Research and Technology 38, 379, 2003; COD 1531591). The relaxed volume is 8.7% larger. In the measured cell, the relaxed fractional coordinates put every atom within 0.02 Å of its measured place."], "notes_on_the_results": {"notes": ["Relaxed LiGaSe₂: space group Pna2_1, 16 atoms in the primitive cell, 24.99 Å³ per atom, 3.90 g/cm³", "Neighbours: Li has 4 Se at 2.58 to 2.64 Å [LiSe₄ tetrahedron, angles 107 to 113°]. Ga has 4 Se (1 at 2.45, 1 at 2.46 and 2 at 2.47 Å) [GaSe₄ tetrahedron, angles 107 to 113°]. Se1 has 2 Ga at 2.45 and 2.47 Å and 2 Li at 2.58 and 2.60 Å. Se2 has 2 Ga at 2.46 and 2.47 Å and 2 Li at 2.61 and 2.64 Å. The shortest Li–Ga distance is 3.99 Å.", "Formation energy: −0.890 eV per atom, from bcc Li (space group Im-3m), α-Ga (space group Cmce) and trigonal Se (space group P3_121).", "Magnetism: no moments survive from a start with parallel spins.", "Band gap (revPBE): 2.06 eV, direct, at Γ."]}, "run_times": {"this_calculation": ["revPBE single point, 2 runs (16 atoms): 49 s (36 k-points, spin-polarised) and 49 s (96 k-points) on 4 vCPUs (AMD EPYC).", "revPBE relaxation (16 atoms, 36 k-points, 6 steps): 41 s on 4 vCPUs (AMD EPYC).", "revPBE single point with band energies (16 atoms, 36 k-points, bands at 72 k-points): 15 s on 16 vCPUs (AMD EPYC).", "revPBE single point with band energies (16 atoms, 36 k-points, bands at 5 k-points): 23 s on 4 vCPUs (AMD EPYC).", "Together these used 15 vCPU-minutes."]}}